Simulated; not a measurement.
{"formula": "Sr2Ni4InSb3", "space_group": "P-4m2", "property": "surface energy and work function", "of": {"face": "(0 0 1)", "terminations": ["Sr, with Sb at 1.21 Å beneath it as cut", "Ni, with InSb at 1.34 Å beneath it as cut"]}, "method": {"name": "r²SCAN on a slab", "program": "dft", "known_error": "In our r²SCAN tests, work functions were 0.2 eV too low on average and up to 0.7 (37 faces of 16 crystals), and five elements' mean surface energies within 21% of measurement; compounds' are untested."}, "notes": ["The slab has no spin, so any moment that Ni would take up at the face is left out.", "The surface stress is rough: in our test on one face of a metal, it went from 0.8 to 1.9 N/m with the mesh and the thickness.", "The cut breaks 20.2 Sr–Ni (3.42 Å), 10.1 Sr–In (3.49 Å), 10.1 Sr–Sb (3.49 Å) and 5.1 Ni–Sb (2.56 Å) bonds per nm², for the two new faces together.", "The slab's two sides differ, so its energy and stress are their means, and any pair of numbers is in the order of the terminations.", "The slab is bare and stoichiometric. A learned potential (PET-OMat) chose its cut and starting positions, from which r²SCAN relaxed it, with its middle held. A reconstruction may have been missed, and no other thickness was tried.", "The values leave out spin–orbit coupling."], "values": {"mean_surface_energy_J_per_m2": 1.06, "work_function_eV": [2.19, 4.23], "mean_tensile_surface_stress_averaged_over_directions_N_per_m": -0.5, "outer_atoms_move_out_from_slab_middle_A": [{"Sr": -0.21}, {"Ni": -0.24}]}, "structure": {"cell": {"a": 4.447, "c": 10.356}, "sites": [["Sr", "2g", 0, 0.5, 0.2408], ["Ni", "1a", 0, 0, 0], ["Ni", "1b", 0.5, 0.5, 0], ["Ni", "2g", 0, 0.5, 0.6292], ["In", "1c", 0.5, 0.5, 0.5], ["Sb", "1d", 0, 0, 0.5], ["Sb", "2g", 0, 0.5, 0.8759]], "relaxed_in": "r²SCAN", "starting_structure": "a calculated one from the Alexandria database", "slab": {"atoms": 20, "thickness_A": 20.7, "surface_cell": {"a": 4.45, "b": 4.45, "gamma": 90.0}}}, "ground_state": {"method": "r²SCAN", "program": "dft", "energy_above_hull_meV_per_atom": 37, "magnetic_order": "none"}, "notes_on_the_results": {"notes": ["Another cut of this face gives 1.11 J/m², as the mean of its two sides."]}, "run_times": {"this_property": ["The learned potential PET-OMat, first guess at the structure, which DFT may not use (10 atoms): 9 s on 4 vCPUs (AMD EPYC).", "The learned potential PET-OMat, screening and relaxations of candidate slabs, 3 runs (at most 112 atoms): from 29 s (1 face) to 4.7 min (13 faces) on 16 vCPUs, summing to 6.0 min.", "r²SCAN relaxation in a fixed cell, 4 runs (cell with vacuum): from 51 s (40 atoms, 45 k-points, 5 steps) to 2.0 min (30 atoms, 36 k-points, 4 steps) on 16 vCPUs, summing to 5.4 min.", "r²SCAN single point, 8 runs: from 22 s (10 atoms, 1,183 k-points) to 3.1 min (20 atoms, 637 k-points) on 16 vCPUs, summing to 14 min.", "Together these used 6.7 vCPU-hours.", "These runs were for 4 cuts of its faces together."]}}